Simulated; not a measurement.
{"formula": "Sr2Sc2Bi2As", "space_group": "I4/mmm", "property": "optical response and colour of a metal", "method": {"name": "r²SCAN+rVV10", "program": "dft", "known_error": "In our tests on 21 metals, its reflectance near 633 nm missed the measured one by 4 percentage points in the median, but by 19 to 28 in copper, TiN and AuAl₂, and in an earlier test by 38 in VN."}, "notes": ["The spectrum is that of independent particles, without local fields or spin–orbit coupling. The free electrons' damping isn't calculated, but taken as 0.1 eV. The transitions between bands are smeared by 0.1 eV, and their lifetimes, which would smooth peaks and dips, are left out.", "A reflectance is a flat surface's at normal incidence, and the colour is that of its mirror reflection in daylight. They and ε are means over polarisations. The film is free-standing and has that mean ε, and the sunlight is AM1.5G. The sphere is far smaller than the wavelength, and a value for a range is a mean over photon energy.", "The lowest plasmon is taken as the first energy at which ε₁ rises through zero with an ε₂ under 2, or under 5 if that zero is sharp. The strongest peak of energy loss can lie far higher. Over 8 eV ε₁ often grazes zero, so the plasmon can be many eV wide, and another zero could have counted. Its energy hasn't been tested against measurement."], "structure": {"cell": {"a": 5.04, "c": 17.101}, "sites": [["Sr", "4e", 0, 0, 0.1746], ["Sc", "4c", 0, 0.5, 0], ["Bi", "4e", 0, 0, 0.3752], ["As", "2a", 0, 0, 0]], "relaxed_in": "r²SCAN+rVV10", "starting_structure": "a calculated one from the Alexandria database"}, "values": {"unscreened_plasma_energy_of_free_electrons_eV": 2.13, "least_unscreened_plasma_energy_over_polarisations_eV": 0.97, "polarisation_of_plasmon_and_onset": "across c", "lowest_plasmon_eV": 11.59, "interband_onset_eV": null, "reflectance_percent": {"450 nm": 43, "550 nm": 38, "633 nm": 39, "650 nm": 39}, "permittivity_at_633_nm": {"ε1": 9.7, "ε2": 11}, "interband_ε2": {"0.5 eV": 14, "0.75 eV": 7.5, "1 eV": 6.7, "1.25 eV": 8.1, "1.5 eV": 8.1, "2 eV": 11, "3 eV": 13, "5 eV": 5.6}, "colour_CIELAB": {"L*": 69, "a*": 0, "b*": -5, "C*": 5}, "sunlight_absorbed_by_an_opaque_piece_percent": 61, "daylight_through_a_10_nm_film_percent": 35, "width_of_hyperbolic_range_eV": 0.0, "absorption_of_a_small_sphere_in_water_um2_per_um3": {"400 to 700 nm": 13, "700 to 1350 nm": 5.4}, "mean_interband_ε2_from_800_to_2500_nm": 8.1}, "ground_state": {"method": "r²SCAN+rVV10", "program": "dft", "energy_above_hull_meV_per_atom": 82, "magnetic_order": "none"}, "notes_on_the_results": {"notes": ["The free electrons' plasma energy is 2.13 eV (2.5 across c and 1.0 along c). The plasmon is given for light polarised across c, where the crystal conducts best. That polarisation's ε₁ first rises through zero at 0.79 eV, but with an ε₂ of 11 that is too damped to count as a plasmon. The lowest zero that is sharp, or has little loss, is the plasmon at 11.59 eV.", "Up to 8 eV, the mean ε₂ of the transitions between bands has local peaks of 16 at 2.6 eV and 5.1 at 6.3 eV. For light polarised across c, the ε₂ of the transitions between bands is already over 1 at 0.3 eV, the lowest energy that is looked at, so no onset is given. A clear window, in which it stays under 1 just above the plasmon, is looked for only where the plasmon lies under 5 eV.", "At 633 nm, depending on the polarisation, it reflects 41% across c and 37% along c, a contrast of 4 points.", "The absorption of a small sphere of it in water has no strong, clear peak between 0.5 and 5 eV, but rises to 91 μm² per μm³ by 5 eV. The sphere's plasmon needs ε₁ near −3.5 and a small ε₂.", "From 5.68 eV to 6.41 eV, ε₁ is negative for one polarisation and positive for another, and that is the widest of several such stretches. But to count as hyperbolic it has to be larger in size than ε₂ in both, and no such range is 0.05 eV wide. Within that stretch it comes nearest at 6.10 eV, where ε is −1.4 + 5.4i across c and 1.1 + 4.2i along c."]}, "run_times": {"this_property": ["r²SCAN+rVV10 single point with independent-particle optics (7 atoms, 288 k-points, 144-point k-mesh for the optics, 125 bands, k·p interpolation between the k-points): 46 s on 4 vCPUs (AMD EPYC)."]}}